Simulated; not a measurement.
{"formula": "MgTe", "space_group": "P6_3mc", "property": "relaxed structure and ground state", "method": {"name": "PBE0", "program": "dft", "in_general": "The crystal is relaxed with density functional theory in a plane-wave PAW code, using PBE0, a hybrid functional with a quarter of exact exchange, with spin. DFT starts from a learned potential's guess (PET-MAD or PET-OMat) where that lies near the starting structure, and from the starting structure too where the guess goes far. A few collinear magnetic orders are tried wherever a moment survives, and the relaxation keeps the starting symmetry unless such an order lowers it. All this is at 0 K, for perfectly ordered crystals, without zero-point energy, spin–orbit coupling, a Hubbard U or long-range dispersion forces. Here r²SCAN relaxes each crystal first and searches its magnetic orders. PBE0 then relaxes it again on a coarser k-mesh, and its energy is corrected to the usual mesh by the change that r²SCAN shows between the two. In HSE06, where we tested it, that leaves an error of about 2 meV per atom in an insulator, and up to 20 in a metal. Where both functionals give a crystal no moments and a gap of over 0.15 eV, and r²SCAN shows that the coarser mesh displaces its structure, that is corrected in the same way.", "caveats": ["Spin–orbit coupling, which is left out, may narrow this gap. In our tests on 257 tellurides, pooled over methods from PBE and r²SCAN to hybrids and G₀W₀, it took 0.2 eV off the gap in the median, and up to 0.6."]}, "structure": {"cell": {"a": 4.583, "c": 7.43}, "sites": [["Mg", "2b", "1/3", "2/3", 0], ["Te", "2b", "1/3", "2/3", 0.3772]], "relaxed_in": "PBE0", "starting_structure": "a measured one from the Crystallography Open Database", "before_relaxation": {"space_group": "P6_3mc", "cell": {"a": 4.54, "c": 7.395}, "sites": [["Mg", "2b", "1/3", "2/3", 0], ["Te", "2b", "1/3", "2/3", 0.37]]}}, "values": {"volume_Å3_per_atom": 33.79, "density_g_per_cm3": 3.73, "formation_energy_eV_per_atom": -1.058, "band_gap_eV": 3.95, "least_direct_gap_eV": 3.95, "magnetic_order": "none"}, "measured": ["Measured at an unlisted temperature: a = 4.540 Å and c = 7.395 Å (Klemm and Wahl, Zeitschrift für anorganische und allgemeine Chemie 266, 289, 1951; COD 1538744). The relaxed volume is 2.4% larger. In the measured cell, the relaxed fractional coordinates put every atom within 0.03 Å of its measured place."], "notes_on_the_results": {"notes": ["Relaxed MgTe: space group P6_3mc, 4 atoms in the primitive cell, 33.79 Å³ per atom, 3.73 g/cm³", "Neighbours: Mg has 4 Te at 2.80 Å [MgTe₄ tetrahedron]. Te has 4 Mg at 2.80 Å.", "Formation energy: −1.058 eV per atom, from hcp Mg (space group P6_3/mmc) and trigonal Te (space group P3_121).", "Magnetism: no moments.", "r²SCAN had relaxed the crystal to 33.82 Å³ per atom.", "Band gap (PBE0): 3.95 eV, direct, at Γ. Spin–orbit coupling, which is left out, may narrow this gap. In our tests on 257 tellurides, pooled over methods from PBE and r²SCAN to hybrids and G₀W₀, it took 0.2 eV off the gap in the median, and up to 0.6. On this structure r²SCAN's gap is 3.15 eV, and direct."]}, "run_times": {"this_calculation": ["r²SCAN single point, 4 runs (4 atoms): from 2 s (48 k-points) to 5 s (75 k-points, spin-polarised) on 4 vCPUs (AMD EPYC), summing to 13 s.", "r²SCAN relaxation (4 atoms, 75 k-points, 4 steps): 4 s on 4 vCPUs (AMD EPYC).", "PBE0 relaxation (4 atoms, 48 k-points, 3 steps): 17 s on 16 vCPUs (AMD EPYC).", "r²SCAN single point with band energies, 2 runs (4 atoms, 75 k-points): 2 s (bands at 3 k-points) and 5 s (bands at 60 k-points) on 4 vCPUs (AMD EPYC).", "PBE0 single point with band energies (4 atoms, 48 k-points, bands at 3 k-points): 11 s on 16 vCPUs (AMD EPYC).", "Together these used 9.1 vCPU-minutes."]}}